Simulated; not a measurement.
{"formula": "InSbO4", "space_group": "P2_1/c", "property": "point defect", "of": {"defect": "In on Sb's site"}, "method": {"name": "HSE06 supercell at one k-point, with the atoms held where r²SCAN left them after a search in PBEsol, and corrected for its size", "program": "VASP 6.6.1, with our DFT code for the band gap and the permittivities, and pydefect 0.10.1 for the correction", "known_error": "This sort of defect wasn't checked systematically, but donors' levels deeper than 0.1 eV were 0.3 eV from measured ones on average, and anion vacancies' 0.5 eV; it binds localised holes less deeply than our study in r²SCAN, by up to 2 eV in the widest gaps."}, "notes": ["Charges from +2 to −2 were calculated, in a supercell of 72 atoms whose images lie 9.6 Å apart. There, at one mean-value k-point, away from Γ, VASP relaxed 16 defect structures with PBEsol, and then, with r²SCAN, the best at each charge that the defect held. A relaxation stops, often at its first step in the second functional, once it is predicted to gain under 4 meV more in the first or 8 meV in the second, and that gain is counted. One that runs out of steps may have up to 50 meV left. The size correction (after Kumagai and Oba) uses a static permittivity of 9.8 to 13.0 by axis.", "VASP then ran HSE06 on four of the defect's structures and on the perfect cell, with the atoms held. Those are the states that were stable in r²SCAN or might become so, and the hybrid hasn't tested any other charge. The valence-band top is the perfect cell's highest level, moved by r²SCAN's step from its k-point to the true top, and the gap of 2.7 eV is HSE06's by our DFT code. These values leave out spin–orbit coupling, which hardly changes the ground state's gap.", "The remaining notes are on the crystal's structure and ground state.", "The gap of an oxide of Zn, Cd, In or tetravalent Sn in r²SCAN is often half the real one."], "caution": "Some of these results are doubtful; see the notes after them.", "structure": {"cell": {"a": 5.754, "b": 4.802, "c": 5.691, "beta": 111.22}, "sites": [["In", "2a", 0, 0, 0], ["Sb", "2d", 0.5, 0, 0.5], ["O", "4e", 0.1712, 0.1714, 0.3686], ["O", "4e", 0.3631, 0.7141, 0.6737]], "relaxed_in": "r²SCAN", "starting_structure": "a calculated one from the Alexandria database"}, "values": {"stable_charges": null, "transition_levels": null}, "ground_state": {"method": "r²SCAN", "program": "our DFT code", "energy_above_hull_meV_per_atom": 0, "magnetic_order": "none"}, "notes_on_the_results": {"notes": ["Its levels in HSE06 aren't settled, since not every run finished soundly.", "Counting from the valence-band top, the study from r²SCAN's energies, in the same gap, has (0/−1) unsettled at 0.07 eV; (−1/−2) at 1.64 eV. That study's energy at a charge of −1 isn't plain r²SCAN's, whose self-interaction tends to spread a carrier. The trapped hole's energy is taken from its orbital, as calculated in the same structure without that carrier.", "These further numbers aren't settled. By HSE06's own states, at 0, −1 and −2, (0/−1) lies 0.46 eV above the valence-band top, and (−1/−2) lies 1.34 eV below the conduction-band bottom."]}, "run_times": {"this_property": ["Our DFT code, r²SCAN single point (12 atoms, 64 k-points): 11 s on 4 vCPUs (AMD EPYC).", "Our DFT code, HSE06 single point (12 atoms, 64 k-points): 28 s on 16 vCPUs (AMD EPYC).", "Our DFT code, r²SCAN single point with band energies (12 atoms, 126 k-points, bands at 4 k-points): 13 s on 4 vCPUs (AMD EPYC).", "Our DFT code, r²SCAN DFPT Γ-point phonons, permittivity and Born charges with their ground state (12 atoms, 96 k-points, further k-points of its own for the field's response): 83 s on 16 vCPUs (AMD EPYC).", "pydefect, finite-size charge corrections, 24 runs: 2 to 4 s each on 4 vCPUs, summing to 58 s.", "Its runs, timed or not, include those on the perfect crystal, and the semilocal search for the defect's structures."]}}